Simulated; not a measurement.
{"title": "In(CH₃)₃(g) + H* → In(CH₃)₂* + CH₄(g), at a surface N atom on H-covered AlN(000-1)", "sort": "exchange with a surface group", "process": "epitaxy on AlN from the vapour, or its doping, pretreatment or contamination", "equation": "In(CH₃)₃(g) + H* → In(CH₃)₂* + CH₄(g)", "surface": "H-covered AlN(000-1): the face that ends in N. Three top atoms in four bear H. The site is a surface N atom. In the equation, * marks a group on the surface.", "molecules": ["trimethylindium"], "series": [{"series": "exchange with a surface group, as the crystal changes (reaction: In(CH₃)₃(g) + H* → In(CH₃)₂* + CH₄(g); face: (000-1); cover of the other sites: H; at a surface N atom, with one top atom in four uncovered)", "what_changes": "the crystal", "here": "AlN"}, {"series": "exchange with a surface group, as the face changes (reaction: In(CH₃)₃(g) + H* → In(CH₃)₂* + CH₄(g); crystal: AlN; cover of the other sites: H)", "what_changes": "the face", "here": "(000-1), at a surface N atom, with one top atom in four uncovered"}, {"series": "exchange with a surface group, as the reaction changes (crystal: AlN; face: (000-1); cover of the other sites: H; at a surface N atom, with one top atom in four uncovered)", "what_changes": "the reaction", "here": "In(CH₃)₃(g) + H* → In(CH₃)₂* + CH₄(g)"}], "method": {"slab": "The slab has 8 atomic layers, and was built at the bulk's r²SCAN+rVV10 lattice constants. Its lowest two layers are held, as is the underside's ending of H on three dangling bonds in four and NH₃ on the fourth. The top's reconstruction and cover were chosen, and weren't tested against others. For this record DFT relaxed all but the 45 held atoms of the slab's 126 (Al₄₈N₅₁H₂₇), in a periodic cell of 10.75 by 10.75 Å at 120° (1.00 nm²) that is 27.5 Å high.", "dft": "Plane-wave PAW DFT in our DFT code, with a cutoff of 510 eV (around which the plane waves fade out), a 2×2 mesh of k-points shifted from Γ by 0.5 and 0.5 of a step, Gaussian smearing of 0.02 eV and a dipole correction. Each gas is one molecule in a box, at the same cutoff. Structures were converged on r²SCAN+rVV10's own forces, to 0.03 eV/Å unless a doubt says otherwise, by our optimiser, in which a learned potential only chooses the next point. Each energy is then a single point with a search for lower electronic states, magnetic ones included. The values in HSE06-D3(BJ), rev-vdW-DF2, RPBE and ωB97M-V are such single points on r²SCAN+rVV10's structures, and not those methods' own minima or saddles. RPBE has no dispersion term, so can put a state that dispersion binds, as it does a large adsorbed molecule, far too high.", "search": "Paths were searched with the potential PET-MAD (PET-MAD-S 1.6, learned from r²SCAN without spin), with D3(BJ) added. From 1 choice of reacting atoms it relaxed 107 poses with the bonds half made, tried to climb from 13 of them to saddles, and drove the bonds from 10 other starts, and found 23 paths, repeats included. 3 of the lowest paths were then tried in DFT. The record gives one that runs downhill from the gas if there is one, and otherwise the lowest, preferring those without side reactions. Each saddle has a negative curvature in DFT, and was followed down on both sides. A lower path, or another reaction altogether, may exist. Any barrier between the gas and the path's start wasn't searched for in DFT.", "zero_point_terms": "They are harmonic, from the vibrations of 18 atoms at and around the reacting bonds, with all the others held. Each is for r²SCAN+rVV10's own states, and needn't suit a method whose value is between others.", "warnings": "The optimiser's points go through the program's interface for dynamics, which can warn of a trajectory's energy whenever the search jumps to an unrelated structure. A real change of electronic state at a given structure shows against its single point, and is then listed as a doubt."}, "known_errors": ["This sort of step hasn't been checked against measurements. Where 17 of our saddles' energies from the gas were set against experiments, mostly for small molecules on silicon and metals, r²SCAN+rVV10 was off by 0.38 eV on average (70% of their mean size), and too low in 16. On the same structures the error was 0.30 eV (55%) in rev-vdW-DF2, 0.28 eV (51%) in RPBE.", "In 94 random steps of this kind, a second search with two to four times the tries found a path more than 0.1 eV lower, or one with no barrier, in 6, where barriers averaged 1.0 eV. Six slower ones hadn't ended, and neither search can find a mechanism that wasn't among its routes.", "On our structures, mostly of non-metals, VASP's single points repeated 133 of r²SCAN+rVV10's barriers to 0.008 eV on average (1% of their mean size), and 159 reaction energies to 0.012 eV (1%). A finer k-mesh moved such values by under 0.01 eV on average (under 1%), and by 0.17 eV at most.", "Energies are electronic ones, extrapolated to no smearing, with no zero-point, thermal or entropy terms and no spin–orbit coupling. They hold for this slab and coverage, and the slab's size wasn't varied for this case."], "reacting_bonds": {"site_and_mechanism": "the molecule's C atom bonds to the surface group's H atom, and the rest of the molecule stays on the surface", "bonds_to_form": ["C128–H125"], "bonds_to_break": ["In127–C128", "N5–H125"], "pairs_that_the_search_drew_together": ["In127–N5"]}, "outcome": "One saddle was found on the path.", "values": [{"quantity": "barrier", "definition": "The energy of the saddle less that of the path's start.", "eV": {"r²SCAN+rVV10": 1.33, "HSE06-D3(BJ)": 1.42, "rev-vdW-DF2": 1.24, "RPBE": 1.25, "ωB97M-V": 1.55}, "agreement": "The slab's 4 methods with dispersion span 0.31 eV, or 23% of r²SCAN+rVV10's value.", "zero_point_term_to_add_eV": {"r²SCAN+rVV10": -0.14}}, {"quantity": "saddle's energy from the gas", "definition": "The energy of the saddle less that of the reactants apart. It's negative where the saddle lies below the gas's level.", "eV": {"r²SCAN+rVV10": -0.43, "HSE06-D3(BJ)": -0.55, "rev-vdW-DF2": -0.28, "RPBE": 0.81, "ωB97M-V": -0.28}, "agreement": "The slab's 4 methods with dispersion agree on the sign, and span 0.27 eV, or 63% of r²SCAN+rVV10's value. RPBE, without dispersion, has the opposite sign to r²SCAN+rVV10.", "zero_point_term_to_add_eV": {"r²SCAN+rVV10": -0.08}}, {"quantity": "reverse barrier", "definition": "The energy of the saddle less that of the path's end.", "eV": {"r²SCAN+rVV10": 1.1, "HSE06-D3(BJ)": 1.15, "rev-vdW-DF2": 1.09, "RPBE": 1.26, "ωB97M-V": 1.26}, "agreement": "The slab's 4 methods with dispersion span 0.17 eV, or 15% of r²SCAN+rVV10's value.", "zero_point_term_to_add_eV": {"r²SCAN+rVV10": -0.12}}, {"quantity": "adsorption energy", "definition": "The energy of the path's start less that of the reactants apart. It's negative where the gas binds, before it reacts. Only places near the reacting sites were searched.", "eV": {"r²SCAN+rVV10": -1.76, "HSE06-D3(BJ)": -1.97, "rev-vdW-DF2": -1.52, "RPBE": -0.44, "ωB97M-V": -1.83}, "agreement": "The slab's 4 methods with dispersion agree on the sign, and span 0.45 eV, or 26% of r²SCAN+rVV10's value. RPBE, without dispersion, has the same sign as r²SCAN+rVV10.", "zero_point_term_to_add_eV": {"r²SCAN+rVV10": 0.06}}, {"quantity": "reaction energy", "definition": "The energy of the products apart less that of the reactants apart. It's negative where the step releases energy. The surface after was relaxed from this path's end, and may not be in its lowest form.", "eV": {"r²SCAN+rVV10": -1.33, "HSE06-D3(BJ)": -1.46, "rev-vdW-DF2": -1.19, "RPBE": -0.53, "ωB97M-V": -1.32}, "agreement": "The slab's 4 methods with dispersion agree on the sign, and span 0.27 eV, or 20% of r²SCAN+rVV10's value. RPBE, without dispersion, has the same sign as r²SCAN+rVV10.", "zero_point_term_to_add_eV": {"r²SCAN+rVV10": 0.0}}, {"quantity": "reaction energy before anything leaves", "definition": "The energy of the path's end less that of the reactants apart.", "eV": {"r²SCAN+rVV10": -1.53, "HSE06-D3(BJ)": -1.7, "rev-vdW-DF2": -1.37, "RPBE": -0.44, "ωB97M-V": -1.54}, "agreement": "The slab's 4 methods with dispersion agree on the sign, and span 0.33 eV, or 22% of r²SCAN+rVV10's value. RPBE, without dispersion, has the same sign as r²SCAN+rVV10.", "zero_point_term_to_add_eV": {"r²SCAN+rVV10": 0.04}}, {"quantity": "desorption energy of what leaves", "definition": "The energy of the products apart less that of the path's end. It includes the surface's relaxation afterwards, and no barrier to it was searched for.", "eV": {"r²SCAN+rVV10": 0.2, "HSE06-D3(BJ)": 0.24, "rev-vdW-DF2": 0.18, "RPBE": -0.09, "ωB97M-V": 0.22}, "agreement": "The slab's 4 methods with dispersion agree on the sign, and span 0.06 eV, or 30% of r²SCAN+rVV10's value. RPBE, without dispersion, has the opposite sign to r²SCAN+rVV10.", "zero_point_term_to_add_eV": {"r²SCAN+rVV10": -0.04}}], "rate_constants": {"about": "log₁₀ of rates in s⁻¹ over one saddle at one site, by harmonic transition-state theory. Each takes its method's energies, and r²SCAN+rVV10's quantum vibrations of the atoms that the zero-point terms cover, with those under 50 cm⁻¹ raised to that. The spread is that of the methods with dispersion. It isn't the whole error, since tunnelling, other paths, anharmonic motion and the other atoms' entropy are left out. None is given where a barrier is too low for the theory, or from a molecule that the method binds by under 3kT. They haven't been checked against measurements, and aren't rates of growth or etching.", "tables": [{"of": "From the gas over the saddle. It's for a free site and an ideal gas at 1 Torr, and holds while adsorbed molecules mostly desorb again. None is given where they would mostly fill the site.", "rates": [{"celsius": 1100, "log10_per_second": {"r²SCAN+rVV10": 1.9, "HSE06-D3(BJ)": 2.3, "rev-vdW-DF2": 1.3, "RPBE": -2.7, "ωB97M-V": 1.3}, "spread_in_decades": 1.0}, {"celsius": 1350, "log10_per_second": {"r²SCAN+rVV10": 1.7, "HSE06-D3(BJ)": 2.1, "rev-vdW-DF2": 1.3, "RPBE": -2.1, "ωB97M-V": 1.3}, "spread_in_decades": 0.8}, {"celsius": 1600, "log10_per_second": {"r²SCAN+rVV10": 1.6, "HSE06-D3(BJ)": 2.0, "rev-vdW-DF2": 1.2, "RPBE": -1.7, "ωB97M-V": 1.2}, "spread_in_decades": 0.8}]}, {"of": "From the path's start over the saddle. The molecule can desorb instead, so this doesn't rank gases by how readily they react.", "rates": [{"celsius": 1100, "log10_per_second": {"r²SCAN+rVV10": 9.4, "HSE06-D3(BJ)": 9.0, "rev-vdW-DF2": 9.7, "RPBE": 9.6, "ωB97M-V": 8.5}, "spread_in_decades": 1.2}, {"celsius": 1350, "log10_per_second": {"r²SCAN+rVV10": 10.1, "HSE06-D3(BJ)": 9.8, "rev-vdW-DF2": 10.3, "RPBE": null, "ωB97M-V": 9.4}, "spread_in_decades": 0.9}, {"celsius": 1600, "log10_per_second": {"r²SCAN+rVV10": 10.6, "HSE06-D3(BJ)": 10.4, "rev-vdW-DF2": 10.8, "RPBE": null, "ωB97M-V": 10.0}, "spread_in_decades": 0.8}]}]}, "states": {"about": "All of these are r²SCAN+rVV10's, unless a key names another method. An atom's number is its place in the cell, and a bonded neighbour is any atom within about 1.3 times the sum of the covalent radii, which at a saddle can be a mere contact. Energies count from the surface before the step, with any arriving gas far away. An imaginary wavenumber is from DFT's curvature along a direction that the optimiser's model gave, so its size is a lower limit. Stiff vibrations are the harmonic ones above 1300 cm⁻¹, of the atoms around the reacting bonds alone. A slab's gap and edges are those of the whole thin slab at its k-points, surface states and underside included, so they aren't the material's own. Those points omit Γ, so they can overstate even the slab's gap, and serve only to compare states. Where a molecule has no bound empty level, its LUMO is a state of its box. The dipole is the whole cell's, and is positive where its positive end is on top.", "in_order": [{"state": "the surface before the step", "is": "a minimum", "lengths_Å": {"N5–H125": 1.02}, "stiff_vibrations_per_cm": [3429], "bonded_neighbours_Å": {"N5": "H125 1.02, Al18 1.89, Al19 1.91, Al15 1.91", "H125": "N5 1.02"}, "bader_charges_e": {"N5": -2.03, "H125": 0.34}, "gap_eV": {"r²SCAN+rVV10": 3.64, "HSE06-D3(BJ)": 4.09}, "band_edges_from_the_vacuum_eV": {"r²SCAN+rVV10": {"highest_filled": -4.29, "lowest_empty": -0.66}, "HSE06-D3(BJ)": {"highest_filled": -4.77, "lowest_empty": -0.68}}, "dipole_e_Å": 1.01}, {"state": "the arriving gas", "is": "a molecule of InC₃H₉", "lengths_Å": {"In127–C128": 2.17}, "bonded_neighbours_Å": {"In127": "C136 2.17, C132 2.17, C128 2.17", "C128": "H130 1.09, H131 1.09, H129 1.09, In127 2.17"}, "bader_charges_e": {"In127": 1.23, "C128": -0.38}, "homo_lumo_gap_eV": {"r²SCAN+rVV10": 4.76, "HSE06-D3(BJ)": 5.4}}, {"state": "the path's start", "is": "a minimum", "energy_eV": -1.76, "lengths_Å": {"C128–H125": 2.38, "In127–C128": 2.21, "N5–H125": 1.02, "In127–N5": 3.9}, "bonded_neighbours_Å": {"N5": "H125 1.02, Al18 1.88, Al19 1.89, Al15 1.91", "H125": "N5 1.02", "In127": "C136 2.21, C128 2.21, C132 2.21, N10 2.29", "C128": "H131 1.09, H129 1.09, H130 1.09, In127 2.21"}, "bader_charges_e": {"N5": -2.07, "H125": 0.37, "In127": 1.3, "C128": -0.38, "sum over the atoms from the gas": -0.16}, "gap_eV": {"r²SCAN+rVV10": 4.06, "HSE06-D3(BJ)": 4.67}, "dipole_e_Å": 0.38, "other_bonds_since_the_reactants": "N10–In127 formed"}, {"state": "the saddle", "is": "a saddle", "energy_eV": -0.43, "lengths_Å": {"C128–H125": 1.32, "In127–C128": 2.54, "N5–H125": 1.47, "In127–N5": 3.56}, "angles_deg": {"In127–C128–H125": 75, "N5–H125–C128": 161}, "imaginary_wavenumber_per_cm": 1173, "bonded_neighbours_Å": {"N5": "Al19 1.83, Al18 1.84, Al15 1.87", "H125": "C128 1.32", "In127": "N10 2.17, C132 2.18, C136 2.18, C128 2.54", "C128": "H129 1.09, H130 1.09, H131 1.10, H125 1.32, In127 2.54"}, "bader_charges_e": {"N5": -2.31, "H125": 0.34, "In127": 1.36, "C128": -0.38}, "gap_eV": {"r²SCAN+rVV10": 3.54, "HSE06-D3(BJ)": 4.09}, "dipole_e_Å": 0.79, "other_bonds_since_the_reactants": "N10–In127 formed"}, {"state": "the path's end", "is": "a minimum", "energy_eV": -1.53, "lengths_Å": {"C128–H125": 1.09, "In127–C128": 3.67, "N5–H125": 3.34, "In127–N5": 2.3}, "bonded_neighbours_Å": {"N5": "Al18 1.86, Al19 1.87, Al15 1.90, In127 2.30", "H125": "C128 1.09", "In127": "C136 2.19, C132 2.19, N5 2.30, N10 2.36", "C128": "H130 1.09, H129 1.09, H131 1.09, H125 1.09"}, "bader_charges_e": {"N5": -2.3, "H125": 0.05, "In127": 1.37, "C128": -0.03}, "gap_eV": {"r²SCAN+rVV10": 3.66, "HSE06-D3(BJ)": 4.2}, "dipole_e_Å": 0.72, "other_bonds_since_the_reactants": "N10–In127 formed"}, {"state": "the surface after the step", "is": "a minimum", "lengths_Å": {"In127–N5": 2.3}, "bonded_neighbours_Å": {"N5": "Al18 1.86, Al19 1.87, Al15 1.90, In127 2.30", "In127": "C136 2.19, C132 2.19, N5 2.30, N10 2.35"}, "bader_charges_e": {"N5": -2.31, "In127": 1.36}, "gap_eV": {"r²SCAN+rVV10": 3.64, "HSE06-D3(BJ)": 4.18}, "band_edges_from_the_vacuum_eV": {"r²SCAN+rVV10": {"highest_filled": -4.69, "lowest_empty": -1.05}, "HSE06-D3(BJ)": {"highest_filled": -5.2, "lowest_empty": -1.02}}, "dipole_e_Å": 0.75, "other_bonds_since_the_reactants": "N10–In127 formed"}, {"state": "the leaving gas", "is": "a molecule of CH₄", "lengths_Å": {"C128–H125": 1.09}, "bonded_neighbours_Å": {"H125": "C128 1.09", "C128": "H131 1.09, H130 1.09, H125 1.09, H129 1.09"}, "bader_charges_e": {"H125": 0.0, "C128": 0.02}, "homo_lumo_gap_eV": {"r²SCAN+rVV10": 9.74, "HSE06-D3(BJ)": 10.18}}]}, "structures": {"about": "Positions in Å of the reacting groups and the atoms that hold them, with the vacuum along +z. The slab is periodic in its plane, so two bonded atoms may be printed a cell apart. The minima and saddles are r²SCAN+rVV10's.", "the path's start": "N5 1.80 3.10 16.32; N10 1.79 6.21 16.38; Al15 0.93 1.50 15.76; Al18 3.59 3.09 15.73; Al19 0.92 4.69 15.77; H125 1.79 3.11 17.34; In127 1.79 6.21 18.67; C128 1.22 4.19 19.38; H129 0.36 3.72 18.89; H130 2.06 3.48 19.35; H131 0.95 4.31 20.43; C132 0.33 7.71 19.38; H133 0.57 7.90 20.43; H134 0.35 8.69 18.88; H135 -0.70 7.34 19.36; C136 3.82 6.73 19.38; H137 4.02 7.80 19.35; H138 3.86 6.44 20.43; H139 4.66 6.21 18.89", "the saddle": "N5 1.79 3.14 16.34; N10 1.79 6.18 16.37; Al15 0.96 1.55 15.82; Al18 3.53 3.10 15.75; Al19 0.92 4.63 15.72; H125 1.80 3.54 17.75; In127 1.81 5.95 18.53; C128 1.74 3.47 19.07; H129 0.79 2.94 19.17; H130 2.55 2.75 19.16; H131 1.82 4.09 19.98; C132 -0.06 6.50 19.50; H133 -0.05 6.14 20.53; H134 -0.18 7.59 19.53; H135 -0.95 6.08 19.02; C136 3.71 6.47 19.48; H137 3.82 7.55 19.54; H138 3.70 6.09 20.50; H139 4.59 6.06 18.98", "the path's end": "N5 1.80 3.19 16.40; N10 1.79 6.12 16.40; Al15 0.96 1.57 15.85; Al18 3.54 3.11 15.75; Al19 0.90 4.65 15.64; H125 1.90 0.83 18.76; In127 1.88 4.61 18.21; C128 1.89 1.28 19.75; H129 0.93 1.77 19.92; H130 2.04 0.52 20.51; H131 2.68 2.03 19.83; C132 0.04 4.68 19.40; H133 0.32 4.63 20.45; H134 -0.51 5.61 19.24; H135 -0.63 3.84 19.19; C136 3.71 4.76 19.40; H137 4.25 5.69 19.20; H138 3.42 4.76 20.45; H139 4.40 3.92 19.26"}, "run_times": ["relaxations with the learned potential PET-MAD and D3(BJ) (126 atoms): 39 s on 8 vCPUs (AMD EPYC).", "search for the step's paths with the learned potential PET-MAD and D3(BJ) (139 atoms): 2,310 s on 16 vCPUs (Intel Xeon).", "r²SCAN+rVV10 relaxation in our DFT code, with the learned potential PET-MAD choosing the steps, 4 runs (126 to 139 atoms): 34 to 171 s each on 16 vCPUs (AMD EPYC, AMD EPYC 9755, Intel Xeon).", "r²SCAN+rVV10 single point in our DFT code, with a search for lower electronic states, 7 runs (126 to 139 atoms): 57 to 134 s each on 16 vCPUs (AMD EPYC, Intel Xeon).", "r²SCAN+rVV10 relaxation of a molecule in our DFT code, with the learned potential PET-MAD choosing the steps, 2 runs (5 to 13 atoms): 17 to 23 s each on 8 vCPUs (AMD EPYC, Intel Xeon).", "r²SCAN+rVV10 single point of a molecule in our DFT code, with a search for lower electronic states, 2 runs (5 to 13 atoms): 26 to 32 s each on 8 vCPUs (AMD EPYC, Intel Xeon).", "r²SCAN+rVV10 search for saddles and their ends in our DFT code, with the learned potential PET-MAD choosing the steps (139 atoms): 1,401 s on 16 vCPUs (AMD EPYC 9755).", "rev-vdW-DF2 single point of a molecule in our DFT code, with a search for lower electronic states, 2 runs (5 to 13 atoms): 21 to 23 s each on 8 vCPUs (AMD EPYC, Intel Xeon).", "RPBE single point of a molecule in our DFT code, with a search for lower electronic states, 2 runs (5 to 13 atoms): 6 to 12 s each on 8 vCPUs (AMD EPYC).", "HSE06-D3(BJ) single point of a molecule in our DFT code, with a search for lower electronic states, 2 runs (5 to 13 atoms): 11 to 28 s each on 8 vCPUs (AMD EPYC).", "ωB97M-V single point of a molecule in our DFT code, with a search for lower electronic states, 2 runs (5 to 13 atoms): 30 to 71 s each on 8 vCPUs (AMD EPYC).", "rev-vdW-DF2 single point in our DFT code, with a search for lower electronic states (126 atoms): 37 s on 16 vCPUs (AMD EPYC).", "RPBE single point in our DFT code, with a search for lower electronic states (126 atoms): 44 s on 16 vCPUs (AMD EPYC).", "HSE06-D3(BJ) single point in our DFT code, with a search for lower electronic states (126 atoms): 21 s on one H200.", "ωB97M-V single point in our DFT code, with a search for lower electronic states (126 atoms): 36 s on one H200.", "rev-vdW-DF2 single points on 4 structures in our DFT code, with a search for lower electronic states (139 atoms): 309 s on 16 vCPUs (Intel Xeon).", "RPBE single points on 4 structures in our DFT code, with a search for lower electronic states (139 atoms): 359 s on 16 vCPUs (Intel Xeon).", "HSE06-D3(BJ) single points on 4 structures in our DFT code, with a search for lower electronic states (139 atoms): 2,202 s on 16 vCPUs (Intel Xeon).", "ωB97M-V single points on 4 structures in our DFT code, with a search for lower electronic states (139 atoms): 7,674 s on 16 vCPUs (Intel Xeon).", "r²SCAN+rVV10 force constants by finite differences in our DFT code, 5 runs (126 to 139 atoms): 232 to 1,468 s each on 16 vCPUs (AMD EPYC, Intel Xeon).", "r²SCAN+rVV10 force constants by finite differences in our DFT code, 2 runs (5 to 13 atoms): 56 to 400 s each on 8 vCPUs (AMD EPYC)."]}